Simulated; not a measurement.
{"formula": "Rb2PdP2", "space_group": "Cmcm", "property": "spin–orbit splittings at the band edges", "method": {"name": "r²SCAN with spin–orbit coupling", "program": "dft", "known_error": "In our tests on 11 semiconductors with no atom heavier than tellurium, r²SCAN's split-off energies were typically 5% under the measured ones (in Carrier and Wei, arXiv:cond-mat/0403409), while its gaps are usually too narrow, and its spin splittings have had only one test against measurement (Sakano et al., arXiv:1205.3005)."}, "notes": ["The bands, and so the gap, were made self-consistent with spin–orbit coupling, with no atom moved.", "The crystal has an inversion, which with time reversal keeps every level twofold, so no band's spins are split.", "Coordinates of k are in the reciprocal axes of the conventional cell.", "The remaining notes are on the crystal's structure and ground state.", "The gap in r²SCAN+rVV10 is typically 20 to 30% too narrow, by our tests."], "structure": {"cell": {"a": 6.526, "b": 14.4, "c": 5.987}, "sites": [["Rb", "4c", 0, 0.2113, 0.25], ["Rb", "4c", 0, 0.5826, 0.25], ["Pd", "4a", 0, 0, 0], ["P", "8g", 0.1662, 0.8929, 0.25]], "relaxed_in": "r²SCAN+rVV10", "starting_structure": "a calculated one from the Materials Project"}, "values": {"r²SCAN_gap_without_the_coupling_eV": 1.17, "r²SCAN_gap_with_the_coupling_eV": 1.16, "valence_top_at": "Γ", "conduction_bottom_at": "near k = (0.57, 0, 0.3)", "valence_spin_splitting_meV": 0, "valence_spin_splitting_coefficient_α_eV_Å": 0, "conduction_spin_splitting_meV": 0, "conduction_spin_splitting_coefficient_α_eV_Å": 0}, "ground_state": {"method": "r²SCAN+rVV10", "program": "dft", "energy_above_hull_meV_per_atom": 0, "magnetic_order": "none"}, "notes_on_the_results": {"notes": ["Without the coupling, neither edge is a threefold level that lies clear of the other bands, so no split-off energy is given."]}, "run_times": {"this_property": ["r²SCAN single point, 2 runs (10 atoms): 7 s (36 k-points) and 11 s (160 k-points) on 4 vCPUs (AMD EPYC).", "r²SCAN single point with band energies, 4 runs (10 atoms, 36 k-points): from 8 s (bands at 10 k-points) to 16 s (bands at 64 k-points) on 4 vCPUs (AMD EPYC), summing to 44 s.", "r²SCAN+SOC single point with band energies (10 atoms, 36 k-points, with a search for the band edges over many further k-points): 11 s on 16 vCPUs (AMD EPYC).", "Together these used 7.1 vCPU-minutes."]}}